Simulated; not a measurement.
{"formula": "Rh2Cu", "space_group": "P-3m1", "property": "Bader charges", "method": {"name": "r²SCAN, with Bader's analysis of the density", "program": "our DFT code", "known_error": "In our tests on over 100 crystals, our DFT code's and VASP's mean charges of an element differed by 0.01 e in the median, and by about 0.3 e at most, in perchlorates, where our DFT code's match a calculation with all the electrons."}, "notes": ["A Bader charge is not an oxidation state: in a salt it's usually smaller, and in an alloy it also counts how the atoms share the space.", "Our own script averages the atoms' charges, and gives any maximum of the density on a bond between two like atoms of a non-metal or metalloid to those atoms.", "Electrons between the atoms, as in an electride, count as an atom's unless the density has a maximum there."], "structure": {"cell": {"a": 2.664, "c": 6.412}, "sites": [["Rh", "2d", "1/3", "2/3", 0.3306], ["Cu", "1a", 0, 0, 0]], "relaxed_in": "r²SCAN", "starting_structure": "a calculated one from the Alexandria database"}, "values": {"mean_charges_e": {"Rh": -0.09, "Cu": 0.17}, "mean_basin_volumes_Å3": {"Rh": 14.1, "Cu": 11.2}}, "ground_state": {"method": "r²SCAN", "program": "our DFT code", "energy_above_hull_meV_per_atom": 48, "magnetic_order": "none"}, "run_times": {"this_property": ["Our DFT code, r²SCAN single point with Bader charges (3 atoms, 6,084 k-points): 22 s on 4 vCPUs (AMD EPYC)."]}}